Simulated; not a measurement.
{"formula": "K3Tb(PO4)2", "space_group": "P2_1/m", "property": "band gap under pressure", "method": {"name": "r²SCAN, from cells of slightly less and more volume with the shape and atoms relaxed, at 0 K", "program": "our DFT code", "known_error": "In our tests of r²SCAN on nine mostly stiff crystals without moments, the gap's dE/d ln V was on average 1.0 eV from the measured one and its dE/dP 7 meV per GPa, though a soft crystal's error per GPa can be many times that; none of those tests used our PAW files with 4f in the core."}, "notes": ["The remaining notes are on the crystal's structure and ground state.", "Tb is calculated as trivalent, with its 4f electrons held in the core, so their moment and levels are left out. Its PAW file is pslibrary's, regenerated with an added f projector that was set by agreement with VASP.", "Tb's filled 4f level can really lie above the anions' bands, and narrow the gap greatly.", "The gap in r²SCAN is usually too narrow, unless a real 4f level lies inside it."], "caution": "Some of these results are doubtful; see the notes after them.", "structure": {"cell": {"a": 7.377, "b": 5.62, "c": 9.381, "beta": 90.78}, "sites": [["K", "2e", 0.0052, 0.25, 0.1906], ["K", "2e", 0.2983, 0.25, 0.9185], ["K", "2e", 0.8649, 0.25, 0.5898], ["Tb", "2e", 0.5064, 0.25, 0.2899], ["P", "2e", 0.3133, 0.25, 0.5732], ["P", "2e", 0.73, 0.25, 0.9108], ["O", "2e", 0.2177, 0.25, 0.4252], ["O", "2e", 0.5175, 0.25, 0.5431], ["O", "2e", 0.6723, 0.25, 0.0687], ["O", "2e", 0.9359, 0.25, 0.8978], ["O", "4f", 0.2602, 0.026, 0.6587], ["O", "4f", 0.3489, 0.5262, 0.1641]], "relaxed_in": "r²SCAN", "starting_structure": "a measured one from the Crystallography Open Database"}, "values": {"gap_slope_with_pressure_meV_per_GPa": null, "gap_slope_with_log_volume_eV": null, "least_direct_gap_slope_with_log_volume_eV": null, "hydrostatic_bulk_modulus_GPa": 59.3}, "ground_state": {"method": "r²SCAN", "program": "our DFT code", "energy_above_hull_meV_per_atom": 0, "band_gap_eV": 5.92, "magnetic_order_without_4f_moments": "none"}, "notes_on_the_results": {"notes": ["With 2% less and more volume (steps of 0.02 in ln V), and the shape and atoms relaxed, the pressure changes by +1.26 and −1.11 GPa, which is a bulk modulus of 59.3 GPa. Each 1% of volume changes a by 0.47%, b by 0.33% and c by 0.20%, and the angles too.", "The r²SCAN gap changes by +68 meV when squeezed and by −84 meV when stretched. Those make no single slope. The squeezed side alone gives a dE/d ln V of −3.39 eV and the stretched side −4.20, and neither counts as a result.", "The least direct gap changes by +69 meV when squeezed and by −85 meV when stretched. Those make no single slope. The squeezed side alone gives a dE/d ln V of −3.43 eV and the stretched side −4.26, and neither counts as a result."]}, "run_times": {"this_property": ["Our DFT code, r²SCAN relaxation in a fixed cell, 9 runs (28 atoms, 96 k-points): from 16 s (4 steps) to 55 s (6 steps) on 16 vCPUs, summing to 5.7 min.", "Our DFT code, r²SCAN single point with band energies, 3 runs (28 atoms, 24 k-points, bands at 33 k-points): 16 to 24 s each on 16 vCPUs (Intel Xeon), summing to 58 s.", "Together these used 1.8 vCPU-hours."]}}